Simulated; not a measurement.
{"formula": "TlMgFeCl5", "space_group": "C2/c", "property": "refractive index and optical absorption", "method": {"name": "r²SCAN+U+rVV10 by independent particles, moved to HSE06's gap, without excitons, local fields, phonons or spin–orbit coupling", "program": "dft", "known_error": "We have no test on magnets, and in our tests on 54 other crystals with direct gaps over 1.2 eV, it missed the refractive index measured below the gap by 3% on average."}, "notes": ["In a magnet one shift for all transitions is crude, and those within an ion's own shell, which colour many such crystals, are missing. If p, d or f levels of Tl form a band edge, spin–orbit coupling mixes them, which can brighten a weak or forbidden transition, though not one that parity forbids, and can shrink the spread between polarisations.", "The onsets share the error of HSE06's gap. In our tests on 44 magnetic insulators of 3d metals, HSE06 missed the measured gap, mostly an edge of absorption, by 0.7 eV on average, and was usually too wide.", "The remaining notes are on the crystal's structure and ground state.", "In our tests on five chlorides and bromides, the gap in r²SCAN with a U was up to 1.5 eV too narrow.", "r²SCAN+U+rVV10 can choose the wrong magnetic order, or give one to a crystal that really has none."], "values": {"refractive_index_at_long_wavelengths": 1.82, "electronic_permittivity": 3.32, "refractive_index_at_589_nm": 1.86, "refractive_index_at_589_nm_by_polarisation": {"at 32° from c": 1.83, "along b": 1.87, "at 52° from a": 1.87}, "birefringence_at_long_wavelengths": 0.039, "birefringence_at_589_nm": 0.042, "abbe_number": 32, "onset_of_direct_absorption_at_1_per_μm_eV": 4.04, "onset_above_band_gap_eV": 0.39, "onset_of_direct_absorption_at_10_per_μm_eV": 5.69, "direct_absorption_at_589_nm_per_μm": 0, "efficiency_of_an_ideal_solar_cell_0.5_μm_thick_by_direct_absorption_percent": 0.1}, "structure": {"cell": {"a": 8.429, "b": 11.42, "c": 9.085, "beta": 110.2}, "sites": [["Tl", "4e", 0, 0.3407, 0.25], ["Mg", "4a", 0, 0, 0], ["Fe", "4e", 0, 0.6813, 0.25], ["Cl", "4e", 0, 0.0702, 0.25], ["Cl", "8f", 0.1105, 0.2004, 0.6012], ["Cl", "8f", 0.1924, 0.4281, 0.9488]], "relaxed_in": "r²SCAN+U+rVV10 (U = 2.5 eV on Fe)", "starting_structure": "a calculated one from the Alexandria database"}, "ground_state": {"method": "r²SCAN+U+rVV10", "program": "dft", "energy_above_hull_meV_per_atom": 61, "magnetic_order": "antiferromagnetic"}, "notes_on_the_results": {"notes": ["Every transition is moved up by 0.70 eV, which makes the least direct gap 3.66 eV, as in HSE06. That is also its band gap, to within 0.02 eV.", "The transition across r²SCAN+U+rVV10's least direct gap is forbidden or nearly so: its Kane energy 2|p|²/m is under 0.01 eV. The first transition at that point whose mean Kane energy is 1 eV or more lies 2.64 eV higher.", "Direct absorption that is under 1 per μm, but can still matter in a thick piece, begins at the least direct gap of 3.66 eV.", "Some polarisation reaches 1 per μm at 4.03 eV, and each has done so by 4.51 eV. But they don't all reach it at once until 4.67 eV.", "Up to 11 eV, the mean ε₂, smoothed by 0.1 eV, has a peak of 4.6 at 7.1 eV."]}, "run_times": {"this_property": ["HSE06 single point with band energies (32 atoms, 8 k-points, bands at 5 k-points, spin-polarised): 91 s on 32 vCPUs (Intel Xeon).", "r²SCAN+U+rVV10 single point with independent-particle optics (32 atoms, 48 k-points, 24-point k-mesh for the optics, 316 bands, k·p interpolation between the k-points, spin-polarised): 3.1 min on 16 vCPUs (Intel Xeon).", "r²SCAN+U+rVV10 single point with independent-particle optics (32 atoms, 48 k-points, 1 k-point for the optics, 85 empty bands, spin-polarised): 2.2 min on 16 vCPUs (Intel Xeon).", "Together these used 2.2 vCPU-hours."]}}